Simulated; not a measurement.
{"formula": "Sr2SnS3F2", "space_group": "Pnma", "property": "dielectric response", "method": {"name": "r²SCAN perturbation theory, at 0 K", "program": "dft", "known_error": "In our tests against measurements, in r²SCAN, electronic permittivities of main-group and closed-shell compounds were typically 4% too high (65 crystals), and static ones under 20 were 4% off (85, mostly measured at room temperature)."}, "notes": ["The indices and the reflectance, at normal incidence, hold well below the gap and above the vibrations, and the polarisability is by Clausius and Mossotti's relation. A single permittivity is a mean over directions, and the single index and the reflectance follow from the mean electronic permittivity. The principal indices are listed lowest first, and the birefringence is their spread.", "Tensors have x along a and y in the plane of a and b, and a Born tensor is that of the atom at its site's listed position, with a row for each direction of the field. An element's sites are numbered in the structure's order.", "The listed frequencies are harmonic, at Γ and transverse, with each degenerate set given once. Stability away from Γ wasn't calculated.", "The values leave out spin–orbit coupling.", "The remaining notes are on the crystal's structure and ground state.", "The gap in r²SCAN is typically 20 to 30% too narrow, by our tests."], "structure": {"cell": {"a": 5.967, "b": 18.898, "c": 5.975}, "sites": [["Sr", "8d", 0.2469, 0.073, -0.0024], ["Sn", "4c", 0.343, 0.25, 0.5727], ["S", "4c", 0.2511, 0.25, -0.0238], ["S", "8d", 0.2571, 0.6326, -0.0137], ["F", "8d", 0.0008, 0.4997, 0.2525]], "relaxed_in": "r²SCAN", "starting_structure": "a measured one from the Crystallography Open Database"}, "values": {"static_permittivity": 10.3, "electronic_permittivity": 4.19, "ionic_permittivity": 6.1, "refractive_index": 2.05, "principal_refractive_indices": [2.016, 2.025, 2.102], "birefringence": 0.086, "reflectance_below_the_gap": 0.118, "electronic_polarisability_Å3_per_formula_unit": 20.7, "static_permittivity_tensor": [[10.4, 0, 0], [0, 11.2, 0], [0, 0, 9.27]], "electronic_permittivity_tensor": [[4.42, 0, 0], [0, 4.06, 0], [0, 0, 4.1]], "born_charges_e": [{"site": "Sr", "mean": 2.73, "tensor": [[2.55, -0.1, 0.01], [0.01, 3.11, 0.06], [-0.01, -0.13, 2.55]]}, {"site": "Sn", "mean": 2.87, "tensor": [[3.5, 0, -0.62], [0, 2.26, 0], [0.21, 0, 2.84]]}, {"site": "S1", "mean": -1.69, "tensor": [[-2.32, 0, 0.39], [0, -0.92, 0], [0.41, 0, -1.83]]}, {"site": "S2", "mean": -1.71, "tensor": [[-1.79, 0.17, -0.03], [0.13, -1.62, -0.11], [0.09, -0.39, -1.71]]}, {"site": "F", "mean": -1.62, "tensor": [[-1.35, 0, -0.01], [0.01, -2.16, 0], [-0.08, 0.01, -1.34]]}], "infrared_active_frequencies_cm-1": [46, 69, 73, 84, 91, 101, 103, 109, 120, 137, 153, 159, 160, 161, 169, 179, 181, 185, 186, 193, 209, 210, 210, 238, 271, 291, 304, 312, 315, 332, 356, 364, 375, 421], "permittivity_that_each_adds": [0.01, 0.0, 0.03, 0.01, 0.02, 1.05, 0.08, 0.01, 0.02, 0.05, 0.03, 0.0, 0.58, 0.96, 0.2, 0.02, 0.05, 0.02, 0.02, 0.18, 0.77, 0.0, 0.75, 0.0, 0.88, 0.08, 0.07, 0.1, 0.08, 0.02, 0.01, 0.01, 0.02, 0.02], "other_optical_frequencies_cm-1": [44, 47, 48, 73, 87, 87, 88, 95, 100, 101, 102, 103, 103, 103, 113, 114, 115, 118, 127, 130, 138, 155, 156, 156, 161, 163, 165, 165, 169, 170, 172, 186, 187, 187, 188, 192, 196, 209, 231, 231, 237, 238, 238, 269, 269, 269, 269, 288, 296, 296, 304, 312, 317, 332, 363, 373, 403, 403, 426], "highest_polar_longitudinal_frequency_cm-1": 427}, "ground_state": {"method": "r²SCAN", "program": "dft", "energy_above_hull_meV_per_atom": 0, "magnetic_order": "none"}, "notes_on_the_results": {"notes": ["Of the 6.10 that the ions add to the mean permittivity, 1.05 comes from the vibration at 101 cm⁻¹ (kinetic energy 46% Sr, 33% S and 19% Sn), 0.96 from that at 161 cm⁻¹ (82% S) and 0.88 from that at 271 cm⁻¹ (75% F and 14% S). The polar vibrations' mean frequency, weighted by what each adds and taken over inverse squares, is 159 cm⁻¹.", "The lowest optical vibration's kinetic energy is 72% Sr, 15% F and 14% S, and the highest one's 74% S and 26% Sn.", "The structure's symmetry forbids piezoelectricity."]}, "run_times": {"this_property": ["r²SCAN DFPT Γ-point phonons, permittivity and Born charges with their ground state (32 atoms, 24 k-points, further k-points of its own for the field's response): 3.0 min on 16 vCPUs (AMD EPYC)."]}}